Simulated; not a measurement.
{"formula": "Zr3Co6Ga2", "space_group": "Im-3m", "property": "relaxed structure and formation energy", "method": {"name": "r²SCAN", "program": "dft", "known_error": "On magnetic metals in our tests, it missed measured formation enthalpies by 0.08 eV per atom and volumes by 2% on average. Its competing phases and elements may have used any of our builds. Put on one zero, their energies agreed within 0.13 meV per atom in nine of ten, but about one magnetic run in fifty ended in another state."}, "notes": ["A learned potential took the relaxation's first steps, and DFT finished it. No distortion of lower symmetry was looked for, except any that an order of spins or orbitals brings, so the crystal may be unstable against one.", "The hull is built from a list of measured and predicted phases of these elements, in the same method. Most of those were relaxed by a learned potential and then loosely by DFT, which in a few left the potential's cell as it was.", "In our tests the cohesive energies of 22 transition metals missed by 0.4 eV per atom on average, and a compound carries its elements' errors in proportion.", "The states at the Fermi level are averaged over about 0.1 eV.", "The formation energy is relative to ω-Zr (lower in r²SCAN than its usual form), ferromagnetic fcc Co (lower in r²SCAN than its usual form) and α-Ga.", "Our list of phases has no other structure of this formula, so none was compared.", "r²SCAN puts the magnetic metals Cr, Fe and Co too low in energy beside many of their compounds, so one that has been made can seem unstable, most of all where that element is among its competing phases. In our tests, the formation energies of CoSb, Co₂P, Zr₂Co, HfCo₂, FeGe, FeSi and Cr₃Si lay about 0.1 to 0.2 eV per atom above measured ones, but those of Pt's alloys with Cr or Fe (CrPt₃, FePt, FePt₃ and Fe₃Pt) lay about as far below.", "r²SCAN can give a metal moments that are too large, or that the real one lacks, and can choose the wrong order."], "structure": {"cell": {"a": 8.584}, "sites": [["Zr", "12e", 0.2836, 0, 0], ["Co", "24h", 0, 0.3425, 0.3425], ["Ga", "8c", 0.25, 0.25, 0.25]], "relaxed_in": "r²SCAN", "before_relaxation": {"source": "a calculated one from the Alexandria database", "space_group": "Im-3m", "cell": {"a": 8.566}, "sites": [["Zr", "12e", 0.2858, 0, 0], ["Co", "24h", 0, 0.3491, 0.3491], ["Ga", "8c", 0.25, 0.25, 0.25]]}}, "values": {"formation_energy_eV_per_atom": -0.328, "energy_above_hull_meV_per_atom": 55, "cohesive_energy_eV_per_atom": 4.97, "band_gap_eV": 0.0, "states_at_fermi_level_per_eV_per_atom": 0.87, "unenhanced_sommerfeld_coefficient_mJ_per_K2_per_mol_of_atoms": 2.05, "density_g_per_cm3": 8.05, "volume_Å3_per_atom": 14.37, "magnetic_order": "ferromagnetic", "kind_of_order_is_decided_in_this_method": true, "net_moment_μB_per_formula_unit": 7.41, "dimensions_of_bonding": 3, "is_polar": false, "nearest_neighbours_Å": {"Co–Ga": 2.42, "Zr–Co": 2.67}, "neighbours": {"Zr": "8 Co (4 at 2.67 and 4 at 2.98 Å), 4 Ga at 3.05 Å and 4 Zr at 3.44 Å", "Co": "2 Ga at 2.42 Å, 6 Co (4 at 2.49 and 2 at 2.70 Å) and 4 Zr (2 at 2.67 and 2 at 2.98 Å)", "Ga": "6 Co at 2.42 Å and 6 Zr at 3.05 Å [icosahedron]"}, "lowest_mixture_of_other_formulas": [{"formula": "Co2ZrGa", "space_group": "Fm-3m", "share_of_atoms": 0.727, "formation_energy_eV_per_atom": -0.434, "structure_is_from": "the Materials Project"}, {"formula": "Zr6Co23", "space_group": "Fm-3m", "share_of_atoms": 0.155, "formation_energy_eV_per_atom": -0.195, "structure_is_from": "the Materials Project"}, {"formula": "ZrCo", "space_group": "Pm-3m", "share_of_atoms": 0.118, "formation_energy_eV_per_atom": -0.318, "structure_is_from": "the Materials Project"}], "energy_above_that_mixture_meV_per_atom": 55}, "notes_on_the_results": {"notes": ["The relaxed crystal is itself among the listed phases, one from Alexandria."]}, "run_times": {"relaxation_and_ground_state": ["The learned potential PET-OMat, first guess at the structure, which DFT may not use (22 atoms): 7 s on 4 vCPUs (AMD EPYC).", "r²SCAN single point, 3 runs (22 atoms): from 23 s (6×6×6 k-mesh, light settings) to 44 s (256 k-points) on 4 vCPUs (Intel Xeon), summing to 93 s.", "r²SCAN single point, 14 runs (spin-polarised): from 13 s (22 atoms, 7×7×7 k-mesh) to 4.8 min (44 atoms, 108 k-points, light settings) on 16 vCPUs, summing to 20 min.", "r²SCAN relaxation, 5 runs: from 11 s (22 atoms, 5×5×5 k-mesh, 6 steps) to 7.3 min (88 atoms, 30 k-points, spin-polarised, 7 steps) on 16 vCPUs, summing to 10 min.", "r²SCAN single point with band energies (22 atoms, 7×7×7 k-mesh, bands at 47 k-points, spin-polarised): 19 s on 16 vCPUs (AMD EPYC).", "Together these used 8.1 vCPU-hours."]}}